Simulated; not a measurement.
{"conductor": "NiSi2 (fluorite)", "boundary": "Σ19 (331)[1-10] symmetric tilt boundary", "disorientation_deg": 26.5, "series": ["The resistance of grain boundaries in NiSi2 (fluorite): symmetric tilt about [1-10]", "The resistance of the Σ19 (331)[1-10] symmetric tilt boundary in cubic conductors"], "method": "Landauer transmission at zero bias between two semi-infinite perfect crystals, from plane-wave PAW DFT in our DFT code, in r²SCAN, PBEsol and LAK (the meta-GGA of Lebeda, Aschebrock and Kümmel), all on one structure. The junction's potential comes from a slab of 117 atoms, with about 15 Å or more of each crystal, k-points that span 38 Å or more, a Gaussian smearing of 0.1 eV and no search for lower electronic states. The program then solved that slab again with Fermi–Dirac occupations at 300 K, on k-points that it chose for an error of 1% in the resistance (238 inequivalent ones in r²SCAN, where the table of runs counts the first run's). Each crystal's potential comes from a bulk run of its own. The plane waves fade out smoothly around 480 eV in r²SCAN, 360 eV in PBEsol and 570 eV in LAK. The conductance per area, G, is averaged over the electrons' energies at 300 K, with the atoms at rest, and is summed over 715 inequivalent k-points in r²SCAN, which the program refined. With G₁ and G₂ the perfect crystals' ballistic conductances, the specific resistance is 1/G − (1/G₁ + 1/G₂)/2, a formula that takes the arriving electrons' directions to be randomised. 1 fΩ m² is 10⁻¹⁵ Ω m².", "structure_found_by": "The clean boundary is flat, ordered and at 0 K. 452 trials on interatomic potentials, ranked by the learned potential PET-MAD, proposed its forms, at the crystal's own composition. r²SCAN relaxed the best in a periodic bicrystal, whose boundaries are about 13 Å apart, and this is the lowest that ended soundly, or the simplest that ties with it. It was then set between two perfect crystals at r²SCAN's lattice, which were held at the offset of that bicrystal's grains, and r²SCAN relaxed the 19 Å between them again, in a slab with about 7 Å or more of each.", "tests": "On 15 ordered grain boundaries in 11 conductors, 25 Å of each crystal in the slab changed the resistance by at most 0.5%. Relaxing a region about 10 Å thicker around each of those boundaries changed its resistance by at most 2%. As a second code, SIESTA with TBtrans repeated 200 of our smaller ordered boundaries in PBEsol, on the same structures and by the same formula. Of those, 95 had a guest, and 183 were drawn at random. It gave no result on 2 more. Our DFT code's whole resistance differed from SIESTA's by a median 1.3%, and by at most 20%.", "lab_check": "We found no usable measurement of the resistance of a boundary or fault in such a compound. On elemental metals' clean boundaries this method missed its lab check, as in earlier studies, since real polycrystals resisted up to several times as much.", "results": {"r²SCAN": {"specific_resistance_fOhm_m2": 1.99, "conductance_per_fOhm_m2": 0.2633, "perfect_crystal's_ballistic_conductance_per_fOhm_m2": 0.554, "percent_of_channels_reflected": 52.5, "program's_estimate_of_the_k_sum's_error_in_the_conductance_percent": 0.7}, "PBEsol": {"specific_resistance_fOhm_m2": 1.84, "conductance_per_fOhm_m2": 0.2837, "perfect_crystal's_ballistic_conductance_per_fOhm_m2": 0.593, "percent_of_channels_reflected": 52.1, "program's_estimate_of_the_k_sum's_error_in_the_conductance_percent": 0.7}, "LAK": {"specific_resistance_fOhm_m2": 2.13, "conductance_per_fOhm_m2": 0.2496, "perfect_crystal's_ballistic_conductance_per_fOhm_m2": 0.533, "percent_of_channels_reflected": 53.2, "program's_estimate_of_the_k_sum's_error_in_the_conductance_percent": 0.7}}, "range_across_methods_as_percent_of_their_mean": 14.8, "resistivity_that_one_such_boundary_across_a_line_every_10_nm_would_add_uOhm_cm": {"r²SCAN": 19.9, "PBEsol": 18.4, "LAK": 21.3}, "copper_calculated_likewise": {"boundary": "Σ5 (210)[001] symmetric tilt boundary", "specific_resistance_fOhm_m2": {"r²SCAN": 0.142, "PBEsol": 0.14, "LAK": 0.146}, "this_boundary's_over_that": {"r²SCAN": 14, "PBEsol": 13, "LAK": 15}}, "the_boundary": {"about": "In r²SCAN, for the clean boundary in the periodic bicrystal. A bond joins unlike atoms within 2.92 Å. An atom is disturbed if its neighbours lie, as a root mean square, over a tenth of the shortest bond from their places in either grain.", "lattice_constants_A": [5.386, 5.386, 5.386], "energy_J_m2": 0.654, "excess_volume_A3_per_A2": 0.19, "repeat's_area_A2": 31.6, "the_boundary's_plane_is": "a mirror", "disturbed_atoms_per_nm2": 47.4, "net_bonds_missing_per_nm2": 6.3, "shortest_distances_A": {"bicrystal": {"Ni–Ni": 2.89, "Ni–Si": 2.27, "Si–Si": 2.31}, "bulk": {"Ni–Ni": 3.81, "Ni–Si": 2.33, "Si–Si": 2.69}}}, "its_electrons": {"method": "r²SCAN", "percent_reflected_at_0.15_eV_below_the_Fermi_level_at_it_and_0.15_eV_above": [60, 52, 47], "least_and_most_Bader_charge_e": {"between_the_crystals": {"Si": [0.32, 0.59], "Ni": [-1.02, -0.91]}, "in_the_lower_crystal": {"Ni": -0.99, "Si": 0.49}}}, "structure": {"repeat_in_the_plane_A": [[3.8085, 0.0, 0.0], [-1.9043, 8.3005, 0.0]], "lower_crystal": {"fills_the_heights_below_A": 3.186, "vectors_A": [[-3.8085, 0.0, 0.0], [-1.9043, -8.3005, 0.0], [1.9043, 3.0581, 1.2357]], "atoms_A": [["Ni", 0.952, 4.15, 6.275], ["Si", 0.952, 3.277, 8.437], ["Si", 0.952, 1.529, 12.762]]}, "atoms_between_A": [["Si", 0.952, 7.638, 3.487], ["Ni", -0.952, 6.331, 3.809], ["Si", 0.952, 5.02, 4.118], ["Si", 0.952, 2.399, 4.733], ["Ni", 2.856, 1.079, 5.041], ["Si", -0.952, 8.07, 5.356], ["Si", -0.952, 5.453, 5.968], ["Ni", 0.952, 4.15, 6.273], ["Si", 2.856, 2.849, 6.572], ["Si", 2.856, 0.203, 7.203], ["Ni", -0.952, 7.178, 7.527], ["Si", 0.952, 5.87, 7.852], ["Si", 0.952, 3.298, 8.465], ["Ni", 2.856, 1.985, 8.708], ["Si", 0.952, 0.682, 8.982], ["Si", -0.952, 6.31, 9.718], ["Ni", 0.952, 4.999, 10.028], ["Si", 2.856, 3.713, 10.379], ["Si", 2.856, 1.147, 10.85], ["Ni", -0.952, 8.155, 11.097], ["Si", 0.952, 6.832, 11.398], ["Si", 0.952, 4.223, 12.55], ["Si", 0.952, 1.589, 12.55], ["Ni", 2.856, 2.843, 12.55], ["Si", 0.952, 6.832, 13.702], ["Ni", -0.952, 8.155, 14.004], ["Si", 2.856, 1.147, 14.25], ["Si", 2.856, 3.713, 14.721], ["Ni", 0.952, 4.999, 15.072], ["Si", -0.952, 6.31, 15.382], ["Si", 0.952, 0.682, 16.118], ["Ni", 2.856, 1.985, 16.393], ["Si", 0.952, 3.298, 16.635], ["Si", 0.952, 5.87, 17.248], ["Ni", -0.952, 7.178, 17.574], ["Si", 2.856, 0.203, 17.898], ["Si", 2.856, 2.849, 18.528], ["Ni", 0.952, 4.15, 18.827], ["Si", -0.952, 5.453, 19.132], ["Si", -0.952, 8.07, 19.744], ["Ni", 2.856, 1.079, 20.059], ["Si", 0.952, 2.399, 20.367], ["Si", 0.952, 5.02, 20.982], ["Ni", -0.952, 6.331, 21.291], ["Si", 0.952, 7.638, 21.614]], "upper_crystal": {"fills_the_heights_above_A": 21.914, "vectors_A": [[3.8085, 0.0, 0.0], [1.9043, 8.3005, 0.0], [-1.9043, -3.0581, 1.2357]], "atoms_A": [["Ni", 0.952, 4.15, 18.825], ["Si", 0.952, 5.024, 20.988], ["Si", 0.952, 6.771, 25.312]]}}, "run_times": ["r²SCAN relaxation between two leads, in our DFT code (79 atoms): 12 s on one H200.", "r²SCAN transmission in our DFT code (117 atoms): 168 s on one H100.", "PBEsol transmission in our DFT code (117 atoms): 103 s on one H200.", "LAK transmission in our DFT code (117 atoms): 217 s on one H200."]}